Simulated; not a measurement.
{"material": "amorphous Mg₀.₉Hf₀.₁O₁.₁ on monolayer WSe₂", "family": "amorphous insulators on monolayer channels", "design": {"channel": "WSe2", "host": "Mg", "guest": "Hf", "share": 0.1, "nitrogen": 0}, "what": "one cell of amorphous Mg₀.₉Hf₀.₁O₁.₁", "formula": "Hf6Mg54O66", "method": "Quenched from the melt with the learned potential PET-MAD, which also gave the vibrations, and relaxed with its cell in r²SCAN (our DFT code). The gap with vibrations is from one snapshot, so its difference from the gap at rest is noisy. A gap is at Γ. It passes over one filled level for every 20 anions, and up to as many empty ones that are spread over fewer than ten atoms. The optical permittivity is from r²SCAN in VASP.", "check_against_measurements": {"summary": "This method failed its check, against 20 barriers for holes by photoemission on MoS₂ and WS₂ of one or more layers. A change of insulator was 1.31 eV off (root mean square), where 0.5 was allowed and predicting no change gives 1.28. The values were 1.0 eV off, and the worst, one each of TiO₂ and ZnO, 2.5 eV. Three changes of channel on silica were 0.95 eV off, against 0.57. Six conduction edges by internal photoemission were from 0.4 eV too low to 1.4 eV too high. These figures are from before hydrogen was tethered to the anions in the melt. The channel's gap, which the barrier for electrons subtracts, is unchecked, as are the density, the permittivity and the bonds.", "properties": {}}, "caveats": ["By our own rule, a cell is partly crystallised if its cations' strongest Bragg peak is over half a perfect crystal's. Glassy ones have 0.15 to 0.4 of it, and some lie between.", "The hybrid's gaps of these glasses can miss those of real films by about 2 eV either way. Silica's is 9.9 eV against a measured 8.9 (Afanas'ev and Stesmans, 2000)."], "quench_ps": 14.4, "partly_crystallised": false, "density_g_cm3": 3.912, "optical_permittivity_zz": 3.058, "gap_ev": {"r2scan": 3.593, "hse06": 4.552, "dielectric_dependent_pbe0": 6.004, "dielectric_dependent_pbe0_with_vibrations": 5.829}, "cations": {"Hf": {"anions_around": 6.167, "median_bond_angstrom": 2.096}, "Mg": {"anions_around": 4.722, "median_bond_angstrom": 2.035}}, "largest_force_left_ev_angstrom": 0.017, "structure_from_learned_potential": {"lattice_angstrom": [[11.391, 0.0, 0.0], [0.0, 11.391, 0.0], [0.0, 0.0, 11.391]], "sites_fractional": [["Hf", 0.8783, 0.7833, 0.3018], ["Mg", 0.8672, 0.2431, 0.665], ["O", 0.7434, 0.1102, 0.232], ["O", 0.2104, 0.4892, 0.9938], ["Mg", 0.0507, 0.4587, 0.7696], ["Mg", 0.767, 0.2001, 0.9402], ["O", 0.0943, 0.8335, 0.6733], ["Mg", 0.3063, 0.8712, 0.4294], ["Mg", 0.4969, 0.14, 0.9572], ["O", 0.1839, 0.3758, 0.3335], ["O", 0.34, 0.8422, 0.6457], ["O", 0.1114, 0.219, 0.5203], ["Mg", 0.0668, 0.5823, 0.0187], ["O", 0.8885, 0.2754, 0.0569], ["Hf", 0.8429, 0.4214, 0.1464], ["O", 0.9746, 0.5659, 0.8848], ["Hf", 0.2368, 0.1301, 0.9989], ["O", 0.8182, 0.8502, 0.1493], ["Mg", 0.1323, 0.2002, 0.7106], ["Mg", 0.5035, 0.5411, 0.775], ["O", 0.2384, 0.9673, 0.892], ["O", 0.737, 0.1978, 0.7708], ["Mg", 0.743, 0.6684, 0.0993], ["O", 0.8491, 0.621, 0.2285], ["O", 0.8192, 0.6527, 0.7073], ["O", 0.7397, 0.8807, 0.3756], ["O", 0.4425, 0.3827, 0.7009], ["Mg", 0.612, 0.2985, 0.6893], ["Mg", 0.6226, 0.2285, 0.1863], ["Mg", 0.0642, 0.322, 0.0272], ["Mg", 0.9864, 0.0714, 0.8869], ["Mg", 0.7048, 0.3848, 0.391], ["O", 0.4149, 0.0144, 0.4526], ["O", 0.0181, 0.4606, 0.1284], ["O", 0.1516, 0.7268, 0.0352], ["Mg", 0.4426, 0.9926, 0.6261], ["Mg", 0.1184, 0.8795, 0.9783], ["Mg", 0.4052, 0.0347, 0.2426], ["O", 0.5524, 0.7062, 0.8002], ["Mg", 0.1816, 0.7564, 0.202], ["Mg", 0.6495, 0.0453, 0.7471], ["O", 0.2788, 0.8894, 0.2522], ["Mg", 0.8947, 0.1182, 0.1413], ["Mg", 0.9917, 0.2988, 0.4095], ["Mg", 0.9393, 0.9322, 0.7024], ["O", 0.6596, 0.4519, 0.7818], ["O", 0.7696, 0.9169, 0.7276], ["Mg", 0.8181, 0.5124, 0.8377], ["O", 0.9161, 0.9367, 0.5217], ["Mg", 0.3485, 0.3868, 0.9976], ["O", 0.9569, 0.6885, 0.4388], ["Mg", 0.6958, 0.5413, 0.6321], ["O", 0.2574, 0.1246, 0.2955], ["Mg", 0.3434, 0.6119, 0.3927], ["O", 0.1511, 0.9808, 0.4532], ["O", 0.534, 0.5917, 0.5937], ["Mg", 0.3022, 0.6384, 0.9564], ["O", 0.4042, 0.7666, 0.0235], ["Mg", 0.4609, 0.427, 0.5253], ["O", 0.1729, 0.362, 0.704], ["Hf", 0.328, 0.2876, 0.2867], ["O", 0.3811, 0.4062, 0.1661], ["O", 0.4896, 0.1933, 0.2879], ["O", 0.2763, 0.5346, 0.5445], ["Mg", 0.5492, 0.6862, 0.9731], ["Hf", 0.2211, 0.6953, 0.642], ["O", 0.4534, 0.7488, 0.3881], ["Mg", 0.3844, 0.2202, 0.7286], ["Mg", 0.5055, 0.1869, 0.4708], ["O", 0.0743, 0.6072, 0.6793], ["O", 0.9806, 0.1012, 0.295], ["Mg", 0.5234, 0.4957, 0.2036], ["O", 0.2758, 0.0994, 0.6671], ["O", 0.8702, 0.1933, 0.4999], ["O", 0.472, 0.5111, 0.9499], ["O", 0.7228, 0.7559, 0.9562], ["O", 0.8662, 0.3741, 0.3158], ["O", 0.9917, 0.0967, 0.7111], ["O", 0.8972, 0.4123, 0.704], ["O", 0.579, 0.6537, 0.1543], ["O", 0.7415, 0.5457, 0.4646], ["O", 0.3592, 0.2335, 0.9029], ["Mg", 0.0562, 0.8358, 0.4907], ["Mg", 0.9311, 0.558, 0.5955], ["O", 0.666, 0.3931, 0.2158], ["Mg", 0.1945, 0.4635, 0.1811], ["Mg", 0.8882, 0.5347, 0.3752], ["Mg", 0.2195, 0.9477, 0.7229], ["O", 0.2109, 0.2668, 0.1068], ["O", 0.5827, 0.8828, 0.5792], ["O", 0.3544, 0.282, 0.4714], ["Mg", 0.7094, 0.7669, 0.7894], ["Mg", 0.1156, 0.5927, 0.4126], ["O", 0.0409, 0.8426, 0.2757], ["O", 0.3135, 0.6204, 0.7764], ["O", 0.5216, 0.0049, 0.8556], ["O", 0.617, 0.2488, 0.0095], ["O", 0.7575, 0.5033, 0.011], ["Mg", 0.297, 0.4652, 0.7097], ["O", 0.5344, 0.9248, 0.2364], ["Mg", 0.7537, 0.8851, 0.5555], ["Mg", 0.2576, 0.1228, 0.4874], ["Mg", 0.6168, 0.417, 0.9537], ["Mg", 0.8311, 0.886, 0.9782], ["O", 0.0177, 0.4658, 0.4744], ["O", 0.3876, 0.0585, 0.0662], ["Mg", 0.4036, 0.9195, 0.9482], ["O", 0.4766, 0.5032, 0.369], ["Mg", 0.1853, 0.3757, 0.5144], ["O", 0.2021, 0.7366, 0.469], ["Mg", 0.9823, 0.7107, 0.7897], ["Mg", 0.4926, 0.7519, 0.6502], ["Mg", 0.8294, 0.0818, 0.3798], ["Hf", 0.1285, 0.0068, 0.2686], ["O", 0.8465, 0.0565, 0.9848], ["O", 0.5258, 0.1426, 0.65], ["O", 0.2165, 0.6087, 0.2719], ["O", 0.6092, 0.3257, 0.5161], ["O", 0.9764, 0.8762, 0.8762], ["Mg", 0.5815, 0.6241, 0.4282], ["O", 0.1043, 0.0228, 0.0853], ["Mg", 0.5471, 0.8954, 0.4081], ["O", 0.0985, 0.2023, 0.8998], ["Mg", 0.4596, 0.7779, 0.195], ["Mg", 0.0103, 0.0839, 0.527], ["Mg", 0.6932, 0.9493, 0.2109]]}, "structure_after_r2scan": {"lattice_angstrom": [[11.523, 0.085, 0.19], [0.085, 11.224, -0.255], [0.19, -0.255, 11.297]], "sites_fractional": [["Hf", 0.8836, 0.7909, 0.3031], ["Mg", 0.8672, 0.2275, 0.6837], ["O", 0.7403, 0.1141, 0.2334], ["O", 0.2103, 0.4886, 0.9595], ["Mg", 0.0834, 0.447, 0.8185], ["Mg", 0.7637, 0.1953, 0.9445], ["O", 0.0918, 0.8221, 0.6663], ["Mg", 0.3058, 0.8682, 0.4275], ["Mg", 0.4922, 0.1402, 0.9467], ["O", 0.2041, 0.4098, 0.3445], ["O", 0.3355, 0.8446, 0.6352], ["O", 0.1028, 0.2204, 0.5211], ["Mg", 0.07, 0.5868, 0.031], ["O", 0.8825, 0.2757, 0.0657], ["Hf", 0.8395, 0.4325, 0.1556], ["O", 0.9729, 0.5717, 0.9031], ["Hf", 0.2365, 0.1365, 0.9943], ["O", 0.8236, 0.8489, 0.1503], ["Mg", 0.1212, 0.2023, 0.7079], ["Mg", 0.5088, 0.5447, 0.7722], ["O", 0.2342, 0.9676, 0.8881], ["O", 0.727, 0.1905, 0.775], ["Mg", 0.743, 0.6717, 0.1008], ["O", 0.8441, 0.6212, 0.23], ["O", 0.8372, 0.6345, 0.709], ["O", 0.7384, 0.8972, 0.3746], ["O", 0.4438, 0.3918, 0.7079], ["Mg", 0.6083, 0.2977, 0.684], ["Mg", 0.621, 0.2298, 0.1829], ["Mg", 0.0494, 0.3089, 0.0409], ["Mg", 0.9869, 0.0668, 0.8868], ["Mg", 0.69, 0.3957, 0.3862], ["O", 0.4104, 0.0171, 0.4504], ["O", 0.0225, 0.4604, 0.1346], ["O", 0.1558, 0.7319, 0.0268], ["Mg", 0.4314, 0.9998, 0.6283], ["Mg", 0.116, 0.8846, 0.9788], ["Mg", 0.4027, 0.0373, 0.2403], ["O", 0.5685, 0.706, 0.7988], ["Mg", 0.1868, 0.7633, 0.1934], ["Mg", 0.64, 0.0375, 0.7374], ["O", 0.2802, 0.8958, 0.2486], ["Mg", 0.8932, 0.1192, 0.1471], ["Mg", 0.9722, 0.2933, 0.4242], ["Mg", 0.9383, 0.919, 0.6958], ["O", 0.6704, 0.4513, 0.7716], ["O", 0.7702, 0.9099, 0.7217], ["Mg", 0.8282, 0.5042, 0.8444], ["O", 0.917, 0.9206, 0.5125], ["Mg", 0.3566, 0.394, 0.9823], ["O", 0.9715, 0.6862, 0.4148], ["Mg", 0.6954, 0.555, 0.6288], ["O", 0.2545, 0.137, 0.2983], ["Mg", 0.3345, 0.6044, 0.3801], ["O", 0.1501, 0.9779, 0.4517], ["O", 0.5299, 0.5965, 0.5938], ["Mg", 0.3025, 0.6493, 0.9505], ["O", 0.4059, 0.7703, 0.023], ["Mg", 0.4549, 0.4348, 0.5302], ["O", 0.1977, 0.3509, 0.711], ["Hf", 0.3362, 0.2969, 0.2923], ["O", 0.3813, 0.4021, 0.1543], ["O", 0.4885, 0.1971, 0.2872], ["O", 0.2887, 0.5307, 0.5516], ["Mg", 0.5541, 0.6891, 0.9729], ["Hf", 0.228, 0.6912, 0.6353], ["O", 0.4468, 0.749, 0.3798], ["Mg", 0.3639, 0.2376, 0.7196], ["Mg", 0.5006, 0.1874, 0.4713], ["O", 0.1018, 0.5878, 0.7062], ["O", 0.976, 0.1066, 0.3058], ["Mg", 0.5219, 0.4967, 0.1928], ["O", 0.2686, 0.0988, 0.6644], ["O", 0.8618, 0.1857, 0.5147], ["O", 0.4791, 0.5146, 0.9475], ["O", 0.7266, 0.7574, 0.9585], ["O", 0.8584, 0.3777, 0.3246], ["O", 0.9915, 0.0852, 0.7102], ["O", 0.9345, 0.3816, 0.7418], ["O", 0.5782, 0.6559, 0.1513], ["O", 0.7244, 0.5604, 0.4572], ["O", 0.356, 0.234, 0.8989], ["Mg", 0.0625, 0.8251, 0.4817], ["Mg", 0.962, 0.5169, 0.6362], ["O", 0.6652, 0.3966, 0.2124], ["Mg", 0.1996, 0.4513, 0.1706], ["Mg", 0.8805, 0.5424, 0.3943], ["Mg", 0.2092, 0.9486, 0.7173], ["O", 0.1993, 0.2729, 0.1112], ["O", 0.5793, 0.8883, 0.5791], ["O", 0.3502, 0.2834, 0.4789], ["Mg", 0.7228, 0.7616, 0.7911], ["Mg", 0.1124, 0.573, 0.3851], ["O", 0.0429, 0.8498, 0.2637], ["O", 0.3307, 0.642, 0.7732], ["O", 0.5103, 0.997, 0.8426], ["O", 0.6104, 0.2475, 0.0067], ["O", 0.7573, 0.4976, 0.0117], ["Mg", 0.2975, 0.4785, 0.7222], ["O", 0.5347, 0.9274, 0.2338], ["Mg", 0.7503, 0.8847, 0.5505], ["Mg", 0.2546, 0.1236, 0.4862], ["Mg", 0.6216, 0.4151, 0.9448], ["Mg", 0.8367, 0.8832, 0.9816], ["O", 0.0131, 0.462, 0.4819], ["O", 0.3823, 0.0635, 0.0626], ["Mg", 0.397, 0.9188, 0.9439], ["O", 0.4713, 0.4947, 0.363], ["Mg", 0.1883, 0.3754, 0.5223], ["O", 0.2057, 0.7217, 0.4588], ["Mg", 0.9964, 0.7043, 0.7997], ["Mg", 0.4897, 0.7596, 0.664], ["Mg", 0.8164, 0.085, 0.3828], ["Hf", 0.1288, 0.0152, 0.2682], ["O", 0.8471, 0.0549, 0.9877], ["O", 0.5176, 0.1479, 0.6485], ["O", 0.2211, 0.6107, 0.2443], ["O", 0.6029, 0.327, 0.5112], ["O", 0.9794, 0.8744, 0.8754], ["Mg", 0.5668, 0.6269, 0.4267], ["O", 0.1003, 0.0318, 0.0871], ["Mg", 0.5426, 0.8985, 0.4068], ["O", 0.0941, 0.2028, 0.8998], ["Mg", 0.4562, 0.7805, 0.1939], ["Mg", 0.006, 0.0761, 0.521], ["Mg", 0.6927, 0.9502, 0.2097]]}, "run_times": ["r²SCAN and HSE06 on the channel in our DFT code, 2 runs (3 to 12 atoms): 24 to 45 s each on 16 vCPUs (AMD EPYC, Intel Xeon).", "melt, quench and vibrations of the glass with PET-MAD, 6 runs (126 atoms): 3,063 to 3,180 s each on 4 vCPUs (AMD EPYC).", "r²SCAN relaxation of the glass in our DFT code, 6 runs (126 atoms): 109 to 370 s each on 16 vCPUs (AMD EPYC, Intel Xeon).", "levels of the glass in our DFT code, once with HSE06 and twice with dielectric-dependent PBE0, 6 runs (126 atoms): 371 to 721 s each on 16 vCPUs (AMD EPYC).", "melt and quench of the film with PET-MAD, 16 runs (161 atoms): 1,849 to 4,138 s each on 4 vCPUs (AMD EPYC, Intel Xeon).", "relaxation of the sheet on the film with PET-MAD and D3, 16 runs (197 atoms): 452 to 980 s each on 4 vCPUs (AMD EPYC).", "r²SCAN+rVV10 relaxation of the stack in our DFT code, 16 runs (197 atoms): 108 to 332 s each on 16 vCPUs (AMD EPYC, Intel Xeon)."]}